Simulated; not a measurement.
{"formula": "Tl2UI2Br4", "space_group": "C2/m", "property": "orbital make-up of the electronic states", "method": {"name": "r²SCAN+U (U = 1 eV on uranium), with Löwdin's projections of the states", "program": "dft", "known_error": "We haven't tested it with a U on an f shell, and without a U another choice of orbitals often changes a share by 10 to 60% of itself, and typically moves a centre by 0.1 eV, or by 0.3 for an early metal's d and 0.7 for a metal's p."}, "notes": ["The DFT code projects the states on free atoms' orbitals, made orthogonal by Löwdin's method, and our own script averages over energy, so counts and shares are approximate.", "A shell's centre is the mean energy of the middle 80% of its filled states, over all its element's atoms, and its marks are the means around their 10% and 90% points. Its count includes its share of the bonds, so a formally empty shell has one too.", "Energies are from the valence-band top, and states are counted down to −12 eV, or −17 for Tl 6s, Tl 6p, U 6d, I 5p and Br 4p. A shell may have gaps between its marks, so its centre is a mean and needn't be a level. Weight in a distant band can pull a mark far out, and the centre too.", "The U lowers the filled states of the shell that it acts on and raises the empty ones, so these figures depend on its size.", "In reality the 5f states of U are much changed by spin–orbit coupling and by correlation, which are left out, so their figures are only a rough guide.", "The shares of the highest filled and the lowest empty state are means over any states that are degenerate with them. Those within 0.3 eV can differ, since a flatter band nearby can outweigh that state.", "The rest of the states lies in shells that aren't named, such as most elements' outer s, or in no orbital, as between the atoms. Most metals' empty p shells aren't projected on, so their neighbours' counts and shares take in part of that weight.", "The d shell of U is wide enough to take in part of the neighbours' states, so its weight in the filled states can be too high.", "These states are calculated without spin–orbit coupling, which would split Br 4p, I 5p and Tl 6p.", "The remaining notes are on the crystal's structure and ground state.", "The ground state's moments on uranium are the spins alone, without the orbital moments that spin–orbit coupling brings. The real moments on uranium, and their order, may be quite different, or they may vanish.", "In our tests on UO₂, CeO₂ and CeF₃, the gap in r²SCAN+U was about 1 to 3 eV too narrow (against the measured gaps in Chen and Kaltsoyannis, J. Phys. Chem. C 126, 11426, 2022; Lukens et al., Chemical Science, 2023; and Itoh et al., Journal of Luminescence, 2009).", "With spin–orbit coupling a gap in r²SCAN+U is usually too narrow, so it needn't be nearer the real one than the gap without.", "r²SCAN+U can choose the wrong magnetic order, or give one to a crystal that really has none."], "caution": "The crystal's structure or ground state is in some doubt; see the notes after the results.", "structure": {"cell": {"a": 14.138, "b": 7.657, "c": 7.828, "beta": 123.56}, "sites": [["Tl", "4i", 0.2453, 0, 0.7896], ["U", "2a", 0, 0, 0], ["I", "4i", 0.2513, 0, 0.3465], ["Br", "8j", 0.0483, 0.2517, 0.8045]], "relaxed_in": "r²SCAN+U (U = 1 eV on uranium)", "starting_structure": "a calculated one from the Alexandria database"}, "values": {"filled_shells": {"Tl 6s": {"electrons_per_atom": 2.0, "centre_eV": -4.02, "lower_mark_eV": -4.7, "upper_mark_eV": -1.1}, "Tl 6p": {"electrons_per_atom": 0.7, "centre_eV": null, "lower_mark_eV": null, "upper_mark_eV": -1.0}, "U 6d": {"electrons_per_atom": 2.3, "centre_eV": null, "lower_mark_eV": null, "upper_mark_eV": -1.5}, "U 5f": {"electrons_per_atom": 2.8, "centre_eV": -0.78, "lower_mark_eV": -1.9, "upper_mark_eV": -0.1}, "I 5p": {"electrons_per_atom": 5.2, "centre_eV": -1.12, "lower_mark_eV": -2.4, "upper_mark_eV": -0.4}, "Br 4p": {"electrons_per_atom": 5.3, "centre_eV": -2.04, "lower_mark_eV": -3.2, "upper_mark_eV": -1.0}}, "shares_within_0.3_eV_of_the_valence_band_top_percent": {"U 5f": 57, "I 5p": 30, "Br 4p": 9, "Tl 6p": 1, "Tl 6s": 1, "the rest": 1}, "shares_within_0.3_eV_of_the_conduction_band_bottom_percent": {"U 5f": 93, "Br 4p": 6, "Tl 6p": 1}, "shares_of_the_highest_filled_state_percent": {"U 5f": 47, "I 5p": 29, "Br 4p": 18, "Tl 6s": 4, "Tl 6p": 1, "the rest": 1}, "shares_of_the_lowest_empty_state_percent": {"U 5f": 93, "Br 4p": 5, "the rest": 1}, "other_spins_edge_below_the_valence_band_top_eV": 0.42, "other_spins_edge_above_the_conduction_band_bottom_eV": 1.0, "top_and_bottom_have_opposite_spins": false}, "ground_state": {"method": "r²SCAN+U", "program": "dft", "energy_above_hull_meV_per_atom": 13, "magnetic_order": "ferromagnetic", "kind_of_order_is_decided_in_this_method": false}, "notes_on_the_results": {"notes": ["Part of Tl 6p lies far down, among the s bands, which pull its lower mark down to −13.1 eV, and can pull its centre too, which comes out at −3.50 eV, so neither is given as a value.", "Part of U 6d lies far down, among the s bands, which pull its lower mark down to −13.5 eV, and can pull its centre too, which comes out at −3.79 eV, so neither is given as a value.", "The remaining notes are on the crystal's structure and ground state.", "The magnetic order is undecided, since the lowest states are too close to rank with confidence. The spins lie 7.7 Å or more apart and hardly couple, so they would be paramagnetic at all but the lowest temperatures.", "The electrons with a U may settle in several states, and this is the lowest that a search found in this cell."]}, "run_times": {"this_property": ["r²SCAN+U single point with density of states (9 atoms, 100 k-points, 900-point k-mesh for the density of states, spin-polarised): 2.1 min on 16 vCPUs (Intel Xeon)."]}}